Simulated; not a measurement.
{"formula": "LaAgSi", "space_group": "Immm", "property": "orbital make-up of the electronic states", "method": {"name": "r²SCAN, with Löwdin's projections of the states", "program": "our DFT code", "known_error": "In our tests on 61 crystals, our DFT code and VASP agreed within 0.05 eV on a centre and 1 point on a share nine times in ten, but another choice of orbitals often changes a share by 10 to 60% of itself, and typically moves a centre by 0.1 eV, or by 0.3 for an early metal's d and 0.7 for a metal's p."}, "notes": ["Our DFT code projects the states on free atoms' orbitals, made orthogonal by Löwdin's method, and our own script averages over energy, so counts and shares are approximate.", "A shell's centre is the mean energy of the middle 80% of its filled states, over all its element's atoms, and its marks are the means around their 10% and 90% points. Its count includes its share of the bonds, so a formally empty shell has one too.", "Energies are from the Fermi level, and states are counted down to −12 eV, or −17 for La 5d and Si 3p. A shell may have gaps between its marks, so its centre is a mean and needn't be a level. Weight in a distant band can pull a mark far out, and the centre too.", "Densities of states are of both spins, and are converged to about 5%, except beside narrow peaks and in dips. Those at the Fermi level are averaged over about 0.1 eV, so beside a steep edge they take in its tail.", "The rest of the states lies in shells that aren't named, such as most elements' outer s, or in no orbital, as between the atoms. Most metals' empty p shells aren't projected on, so their neighbours' counts and shares take in part of that weight.", "The d shell of La is wide enough to take in part of the neighbours' states, so its weight in the filled states and at the Fermi level can be too high.", "The f shell of La is empty in the free atom, so its count is mixed in from other states, and its weight in the filled states and at the Fermi level depends much on the projection."], "caution": "The crystal's structure or ground state is in some doubt; see the notes after the results.", "structure": {"cell": {"a": 4.416, "b": 7.738, "c": 8.3}, "sites": [["La", "4i", 0, 0, 0.2557], ["Ag", "4g", 0, 0.3211, 0], ["Si", "4h", 0, 0.3456, 0.5]], "relaxed_in": "r²SCAN", "starting_structure": "a calculated one from the Alexandria database"}, "values": {"filled_shells": {"La 5d": {"electrons_per_atom": 2.1, "centre_eV": -2.28, "lower_mark_eV": -6.6, "upper_mark_eV": -0.4}, "La 4f": {"electrons_per_atom": 0.2, "centre_eV": -1.74, "lower_mark_eV": -5.6, "upper_mark_eV": -0.3}, "Ag 4d": {"electrons_per_atom": 9.7, "centre_eV": -5.35, "lower_mark_eV": -6.0, "upper_mark_eV": -4.5}, "Si 3p": {"electrons_per_atom": 3.1, "centre_eV": -2.45, "lower_mark_eV": -5.9, "upper_mark_eV": -0.6}}, "states_at_the_fermi_level_per_eV_per_atom": 0.2, "mean_states_per_eV_per_atom_in_ranges_from_the_fermi_level": {"−1.5 to 0 eV": 0.53, "−0.3 to 0 eV": 0.24, "0 to 0.3 eV": 0.43, "0 to 1.5 eV": 0.5}, "shares_at_the_fermi_level_percent": {"La 5d": 64, "Si 3p": 12, "La 4f": 5, "Ag 4d": 4, "the rest": 15}, "states_at_the_fermi_level_per_eV_per_atom_of_its_element": {"La 5d": 0.38, "La 4f": 0.031, "Ag 4d": 0.023, "Si 3p": 0.075}}, "ground_state": {"method": "r²SCAN", "program": "our DFT code", "energy_above_hull_meV_per_atom": 24, "magnetic_order": "none"}, "notes_on_the_results": {"notes": ["Within 1.5 eV of the Fermi level the density of states, per eV and atom and averaged over about 0.1 eV, is highest (0.86) at −0.50 eV. It stays above half of that from −1.28 to −0.28 eV. Within 1.5 eV of the Fermi level it is lowest (0.16) at −0.10 eV.", "The remaining notes are on the crystal's structure and ground state.", "The crystal lies 24 meV per atom above another structure of this formula, one built by analogy with a form of NdAgSi, in space group P6_3/mmc."]}, "run_times": {"this_property": ["Our DFT code, r²SCAN single point with density of states (6 atoms, 9×9×9 k-mesh, 17×17×17 k-mesh for the density of states): 22 s on 16 vCPUs (AMD EPYC)."]}}